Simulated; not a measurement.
{"material": "amorphous SiO₂/largely crystalline HfO₂ with an oxide layer of 50% Nb and 50% Sc", "family": "dipole layers between amorphous silica and largely crystalline hafnia", "design": {"dopant": "Sc", "codopant": "Nb", "share": 50}, "added_cations_1e14_per_cm2": {"Nb": 3.63, "Sc": 3.63}, "method": "Learned potentials made this structure. NEP89 quenched the two films, and PET-MAD relaxed them, and then, with every mass set to 25 u, melted the middle of the stack at 5000 K, held it at 3200 K for 4.5 ps, cooled it to 1400 K in 9 ps and then to 100 K, and relaxed it. r²SCAN at 500 eV (PAW, Γ point, dipole correction) then relaxed it for up to 12 steps, towards 0.12 eV/Å. Atoms tagged 0 stayed where the potentials put them, and those tagged 2 moved as one body. The undoped stacks' and crystalline oxides' values were calculated beforehand in the DFT code, with the same PAW files. A threshold shift is the vacuum step of a blank, which is the same stack with a layer of HfO₂, less this stack's.", "check_against_measurements": "This method missed its check: for six elements, differences between mean shifts were 0.32 V off, where 0.25 was allowed and predicting no change gives 0.44. That supports a large change's direction, and not its size. The other quantities are unchecked. No measured shift was compared for Nb. Measured with Sc alone, in other stacks: −0.05 V for a whole film of its oxide, with fixed charge taken out (Adachi et al., ECS Transactions 11(4), 157, 2007).", "limits": "There is no silicon channel, gate metal or fixed charge, and the layer was put at the interface by hand. The potentials have no explicit long-range electrostatics. PET-MAD's energies favour large dipoles more than r²SCAN's do, so it probably exaggerates differences between layers. The slab's free faces can set its gap. The melt's height is fixed by an assumed volume for each oxide, which the added thickness mostly repeats.", "note": "This is one small glass. Its step scatters from glass to glass by 0.6 to 1.2 V, depending on the layer, so only the mean of many is a prediction. A state's shares are as the DFT code divides it among the atoms, and another division would give other shares.", "zero_of_the_shifts": "The blank only adds HfO₂ to HfO₂, which should shift nothing, yet its vacuum step lies 0.26 ± 0.05 V from that of the stack with no layer, for an unknown cause. So the zero of these shifts is unsure by about that much, and those from the blank were mostly more negative than the measured ones. This layer's mean shift is negative from the blank and positive from the stack with no layer, so the calculation doesn't show which way it moves a threshold.", "threshold_shift_of_all_cells_V": {"mean": -0.1, "standard_error": 0.065, "cells": 128, "mean_from_the_stack_with_no_layer": 0.164}, "r2SCAN": {"vacuum_step_hafnia_less_silica_eV": -2.251, "slab_gap_eV": 2.975, "highest_filled_state_shares": {"O": 0.94, "Si": 0.02, "Hf": 0.01, "Sc": 0.02, "Nb": 0.01}, "lowest_empty_state_shares": {"O": 0.31, "Si": 0.01, "Hf": 0.05, "Sc": 0.01, "Nb": 0.62}, "threshold_shift_V": 0.41, "largest_force_left_eV_per_angstrom": 0.101, "dopants": {"Nb": {"effective_coordination_number": 4.7, "oxygen_bond_angstrom": 1.932, "share_of_its_oxygens_on_Si": 0.28, "share_of_its_oxygens_on_Hf": 0.61}, "Sc": {"effective_coordination_number": 4.31, "oxygen_bond_angstrom": 2.027, "share_of_its_oxygens_on_Si": 0.4, "share_of_its_oxygens_on_Hf": 0.6}}, "Si_O_Si_bridges": 41, "oxygens_on_one_Si": 14, "O_O_bonds": 0}, "structure_from_the_learned_potentials": {"cell_angstrom": [10.5, 10.5, 30.0], "elements": "O Si O Si O O Si Si O Si O Si O O O O Si O O O O Si Si O O O Si O O O O O Si O O O O Si O O O O Si O O Si Si Si O O O Si O O Si O O O O O O Si Si O O O O O Si Si Si Si O Hf O O Hf O O O Hf Hf O O O Hf O Hf O Hf O O Hf O O O O Hf O O O O O Hf Hf O O Hf Hf O O Hf Hf O Hf O O Hf O O O O O O O O Hf O Hf O Hf O O O O O O Hf O O O Hf Hf Hf Sc O Nb O Nb O O O O O O O Sc O Sc Sc Nb O O Nb O O O O", "tags": "001110000111110001010111100110010101011101101011111100110110000000000011112222222112121111212222121111112121222222222121111222211122121211112111111111111111111111111111", "positions_angstrom": [[10.264, 2.8, 5.773], [2.263, 7.018, 7.317], [5.984, 6.113, 18.309], [5.961, 9.841, 13.105], [4.603, 3.892, 10.774], [3.798, 2.827, 8.562], [10.419, 5.594, 7.812], [8.931, 3.667, 6.281], [3.517, 6.931, 6.314], [3.696, 8.679, 14.747], [4.65, 1.201, 10.447], [3.849, 2.605, 10.144], [8.946, 4.469, 12.331], [4.082, 9.021, 10.217], [2.628, 7.058, 8.897], [5.298, 7.05, 8.138], [6.586, 6.3, 8.73], [7.05, 9.257, 14.184], [7.691, 7.498, 8.795], [8.902, 6.649, 11.059], [1.378, 5.684, 7.134], [0.73, 3.356, 14.227], [7.155, 1.931, 13.753], [9.333, 2.59, 10.372], [0.463, 0.102, 11.331], [4.754, 1.205, 6.62], [3.985, 2.627, 6.958], [6.177, 9.864, 11.482], [5.484, 5.34, 15.331], [5.816, 10.239, 8.591], [1.142, 0.468, 6.403], [3.043, 0.75, 13.124], [9.658, 3.0, 8.843], [1.776, 2.377, 15.073], [2.437, 2.69, 6.409], [5.351, 5.379, 12.734], [10.167, 6.987, 8.589], [8.905, 6.105, 12.601], [2.51, 7.675, 14.419], [5.807, 0.968, 13.584], [7.506, 3.908, 5.495], [1.636, 8.312, 10.858], [5.201, 10.199, 10.165], [3.308, 9.922, 7.713], [0.1, 2.54, 12.864], [5.055, 7.336, 6.55], [0.569, 9.44, 10.278], [9.061, 7.483, 9.686], [6.202, 5.835, 10.234], [8.046, 1.943, 12.425], [9.537, 8.942, 10.098], [4.935, 5.415, 11.17], [1.452, 8.335, 6.809], [1.031, 9.946, 8.809], [3.055, 7.757, 10.286], [2.365, 2.548, 10.679], [5.306, 8.948, 6.327], [3.758, 6.536, 11.1], [7.612, 6.507, 13.491], [5.923, 6.235, 5.685], [10.247, 4.506, 8.995], [1.723, 9.815, 7.388], [6.281, 4.722, 6.256], [6.855, 5.044, 7.746], [4.933, 3.802, 6.328], [8.547, 2.899, 7.664], [9.44, 5.187, 6.591], [0.447, 2.175, 8.258], [0.943, 2.064, 6.688], [4.836, 10.209, 7.285], [5.395, 4.378, 13.989], [9.226, 2.946, 11.948], [7.462, 8.276, 16.604], [9.136, 0.693, 19.647], [0.623, 6.384, 24.442], [0.618, 8.826, 24.503], [9.372, 2.438, 24.08], [2.368, 6.434, 22.483], [4.118, 6.383, 24.44], [2.37, 1.186, 22.499], [2.368, 7.68, 24.072], [1.124, 6.31, 14.78], [7.912, 0.778, 17.806], [9.369, 9.158, 22.69], [9.839, 3.558, 15.086], [5.871, 2.438, 24.081], [6.997, 3.305, 16.791], [5.872, 1.627, 17.846], [4.666, 8.069, 15.944], [2.552, 4.371, 19.955], [5.866, 6.438, 22.482], [7.165, 7.817, 20.552], [0.622, 5.021, 22.965], [2.369, 3.904, 22.683], [7.62, 8.826, 24.505], [0.62, 3.583, 24.499], [4.562, 7.771, 20.588], [9.369, 7.682, 24.073], [1.807, 2.752, 18.833], [3.899, 10.208, 20.858], [4.611, 8.988, 13.436], [5.605, 9.063, 18.466], [3.807, 0.71, 18.217], [9.238, 7.971, 20.582], [4.12, 10.273, 22.981], [0.625, 8.405, 20.955], [9.372, 6.434, 22.486], [2.56, 1.086, 19.913], [7.621, 10.274, 22.983], [5.871, 3.909, 22.686], [7.621, 1.141, 24.458], [2.37, 2.436, 24.081], [0.62, 10.273, 22.982], [9.373, 3.904, 22.681], [7.623, 5.02, 22.962], [0.623, 1.139, 24.458], [4.118, 8.824, 24.501], [9.295, 4.424, 19.943], [4.121, 1.138, 24.456], [9.353, 9.072, 18.88], [7.53, 4.998, 20.834], [8.7, 2.547, 20.002], [5.987, 0.992, 19.752], [5.871, 9.162, 22.693], [7.623, 3.583, 24.496], [5.87, 1.19, 22.499], [5.869, 7.68, 24.072], [9.289, 6.543, 19.111], [5.256, 4.606, 17.317], [2.125, 6.281, 19.641], [4.119, 5.02, 22.964], [2.369, 9.159, 22.69], [7.906, 10.14, 20.859], [9.371, 1.185, 22.5], [2.797, 8.786, 18.543], [7.618, 6.386, 24.436], [3.632, 2.576, 20.633], [2.507, 7.917, 20.446], [0.576, 4.546, 20.804], [3.285, 10.071, 15.577], [4.119, 3.581, 24.497], [5.886, 6.257, 20.262], [3.7, 1.569, 14.685], [5.851, 9.473, 20.37], [6.7, 7.164, 15.05], [4.351, 4.973, 20.868], [7.788, 10.248, 16.086], [5.788, 0.182, 16.41], [4.126, 9.431, 17.432], [8.245, 5.95, 16.301], [4.341, 2.696, 16.562], [9.474, 9.607, 16.403], [9.545, 4.054, 17.949], [0.592, 0.596, 20.155], [1.422, 4.649, 13.633], [1.494, 4.957, 16.2], [2.324, 3.425, 16.972], [3.458, 4.665, 18.125], [5.596, 2.726, 20.757], [1.636, 1.401, 11.994], [9.195, 7.764, 17.384], [4.201, 3.327, 13.916], [0.116, 7.264, 16.431], [8.615, 4.15, 16.402], [10.15, 6.617, 13.489], [8.025, 1.277, 14.955], [5.76, 3.403, 18.924], [6.764, 3.461, 14.076]]}, "structure_after_r2SCAN": {"cell_angstrom": [10.5, 10.5, 30.0], "elements": "O Si O Si O O Si Si O Si O Si O O O O Si O O O O Si Si O O O Si O O O O O Si O O O O Si O O O O Si O O Si Si Si O O O Si O O Si O O O O O O Si Si O O O O O Si Si Si Si O Hf O O Hf O O O Hf Hf O O O Hf O Hf O Hf O O Hf O O O O Hf O O O O O Hf Hf O O Hf Hf O O Hf Hf O Hf O O Hf O O O O O O O O Hf O Hf O Hf O O O O O O Hf O O O Hf Hf Hf Sc O Nb O Nb O O O O O O O Sc O Sc Sc Nb O O Nb O O O O", "tags": "001110000111110001010111100110010101011101101011111100110110000000000011112222222112121111212222121111112121222222222121111222211122121211112111111111111111111111111111", "positions_angstrom": [[10.264, 2.8, 5.773], [2.263, 7.018, 7.317], [5.864, 6.162, 18.183], [5.888, 9.869, 13.03], [4.605, 3.884, 10.77], [3.798, 2.827, 8.562], [10.419, 5.594, 7.812], [8.931, 3.667, 6.281], [3.517, 6.931, 6.314], [3.59, 8.7, 14.629], [4.594, 1.195, 10.443], [3.822, 2.615, 10.138], [8.824, 4.476, 12.314], [4.053, 9.028, 10.205], [2.628, 7.058, 8.897], [5.298, 7.05, 8.138], [6.586, 6.3, 8.73], [6.963, 9.296, 14.121], [7.691, 7.498, 8.795], [8.876, 6.632, 11.01], [1.378, 5.684, 7.134], [0.637, 3.394, 14.17], [7.066, 1.959, 13.668], [9.303, 2.592, 10.355], [0.45, 0.106, 11.324], [4.754, 1.205, 6.62], [3.985, 2.627, 6.958], [6.162, 9.868, 11.429], [5.379, 5.364, 15.248], [5.816, 10.239, 8.591], [1.142, 0.468, 6.403], [2.998, 0.784, 13.038], [9.658, 3.0, 8.843], [1.696, 2.396, 14.967], [2.437, 2.69, 6.409], [5.293, 5.422, 12.696], [10.167, 6.987, 8.589], [8.803, 6.116, 12.544], [2.419, 7.687, 14.288], [5.72, 0.997, 13.491], [7.506, 3.908, 5.495], [1.611, 8.311, 10.853], [5.165, 10.208, 10.136], [3.308, 9.922, 7.713], [0.007, 2.563, 12.818], [5.055, 7.336, 6.55], [0.556, 9.442, 10.272], [9.06, 7.494, 9.665], [6.188, 5.836, 10.228], [7.958, 1.954, 12.347], [9.524, 8.947, 10.1], [4.902, 5.423, 11.13], [1.452, 8.335, 6.809], [1.031, 9.946, 8.809], [3.031, 7.766, 10.279], [2.33, 2.602, 10.658], [5.306, 8.948, 6.327], [3.728, 6.539, 11.08], [7.504, 6.556, 13.402], [5.923, 6.235, 5.685], [10.247, 4.506, 8.995], [1.723, 9.815, 7.388], [6.281, 4.722, 6.256], [6.855, 5.044, 7.746], [4.933, 3.802, 6.328], [8.547, 2.899, 7.664], [9.44, 5.187, 6.591], [0.447, 2.175, 8.258], [0.943, 2.064, 6.688], [4.836, 10.209, 7.285], [5.298, 4.395, 13.915], [9.148, 2.966, 11.915], [7.334, 8.307, 16.514], [8.991, 0.722, 19.504], [0.478, 6.418, 24.299], [0.472, 8.86, 24.36], [9.227, 2.472, 23.938], [2.223, 6.468, 22.34], [3.973, 6.417, 24.297], [2.224, 1.22, 22.356], [2.223, 7.714, 23.929], [1.032, 6.328, 14.665], [7.778, 0.791, 17.681], [9.224, 9.192, 22.547], [9.723, 3.55, 15.004], [5.726, 2.472, 23.938], [6.892, 3.358, 16.709], [5.763, 1.676, 17.706], [4.548, 8.1, 15.837], [2.413, 4.419, 19.806], [5.721, 6.472, 22.34], [7.025, 7.864, 20.43], [0.476, 5.055, 22.822], [2.224, 3.938, 22.541], [7.475, 8.86, 24.362], [0.475, 3.617, 24.357], [4.417, 7.819, 20.447], [9.224, 7.716, 23.931], [1.664, 2.795, 18.703], [3.766, 10.258, 20.726], [4.537, 9.018, 13.347], [5.469, 9.114, 18.323], [3.659, 0.768, 18.065], [9.098, 8.009, 20.434], [3.974, 10.307, 22.838], [0.48, 8.458, 20.851], [9.227, 6.468, 22.343], [2.427, 1.125, 19.754], [7.476, 10.308, 22.841], [5.726, 3.943, 22.543], [7.476, 1.175, 24.315], [2.225, 2.47, 23.938], [0.474, 10.307, 22.839], [9.228, 3.938, 22.539], [7.478, 5.054, 22.82], [0.478, 1.173, 24.315], [3.973, 8.858, 24.359], [9.154, 4.46, 19.821], [3.976, 1.172, 24.314], [9.222, 9.1, 18.751], [7.378, 5.026, 20.696], [8.559, 2.587, 19.832], [5.843, 1.038, 19.612], [5.726, 9.196, 22.551], [7.478, 3.617, 24.353], [5.725, 1.224, 22.356], [5.724, 7.714, 23.929], [9.144, 6.567, 18.995], [5.122, 4.652, 17.215], [1.994, 6.336, 19.504], [3.974, 5.054, 22.822], [2.224, 9.193, 22.548], [7.758, 10.195, 20.719], [9.225, 1.219, 22.357], [2.642, 8.86, 18.428], [7.473, 6.42, 24.293], [3.481, 2.617, 20.501], [2.36, 7.972, 20.305], [0.441, 4.587, 20.669], [3.147, 10.079, 15.457], [3.974, 3.615, 24.354], [5.748, 6.308, 20.13], [3.65, 1.585, 14.597], [5.708, 9.521, 20.225], [6.576, 7.183, 14.957], [4.215, 5.011, 20.728], [7.672, 10.252, 15.967], [5.636, 0.239, 16.264], [3.977, 9.484, 17.303], [8.142, 5.999, 16.185], [4.242, 2.745, 16.447], [9.359, 9.617, 16.272], [9.444, 4.108, 17.839], [0.45, 0.639, 19.998], [1.308, 4.676, 13.52], [1.312, 4.929, 16.065], [2.203, 3.432, 16.846], [3.305, 4.72, 17.976], [5.448, 2.766, 20.623], [1.568, 1.461, 11.955], [9.085, 7.777, 17.249], [4.096, 3.36, 13.831], [0.025, 7.271, 16.333], [8.51, 4.196, 16.298], [10.028, 6.638, 13.449], [7.919, 1.308, 14.877], [5.602, 3.441, 18.802], [6.664, 3.478, 14.009]]}, "run_times": ["melt and quench of 2 cells with the learned potential PET-MAD, 64 runs (168 atoms): 2,104 to 5,550 s each on 4 vCPUs (AMD EPYC, Intel Xeon).", "r²SCAN relaxation, 128 runs (168 atoms): 101 to 1,248 s each on 16 vCPUs (AMD EPYC, Intel Xeon).", "HSE06 single point, 4 runs (168 atoms): 422 to 907 s each on 16 vCPUs (AMD EPYC, Intel Xeon)."]}